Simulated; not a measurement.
{"formula": "Pb2UO5", "space_group": "C2/c", "property": "refractive index and optical absorption", "method": {"name": "r²SCAN by independent particles, moved to HSE06's gap, without excitons, local fields, phonons or spin–orbit coupling", "program": "dft", "known_error": "In our tests on 54 crystals with direct gaps over 1.2 eV, it missed the refractive index measured below the gap by 3% on average, while Abbe numbers were about a quarter too high, and absorption near the edge was often only half the measured."}, "notes": ["With an empty 5f shell, the real absorption can begin far under HSE06's gap. UO₃'s begins about 1 eV under it (Wei et al., Chem. Sci. 16, 6744, 2025), and uranyl salts absorb from 2.5 eV (Skrodzki et al., Sci. Rep. 8, 11629, 2018), though our HSE06 gives UO₂F₂ a gap of 5.0 eV. If p, d or f levels of Pb and uranium form a band edge, spin–orbit coupling mixes them, which can brighten a weak or forbidden transition, though not one that parity forbids, and can shrink the spread between polarisations. r²SCAN misplaces the f levels of uranium, so the transitions from or to them are unreliable.", "The onsets share the error of HSE06's gap. In our three tests on gaps that end in an empty f level, HSE06 without spin–orbit coupling lay 0 to 1.1 eV above the measured optical gap.", "Coordinates of k are in the reciprocal axes of the conventional cell.", "The remaining notes are on the crystal's structure and ground state.", "Where empty 5f levels set the gap, that in r²SCAN can be far narrower than a hybrid functional's, and we haven't tested it against measurement.", "With spin–orbit coupling a gap in r²SCAN is usually too narrow, so it needn't be nearer the real one than the gap without."], "caution": "Some of these results are doubtful; see the notes after them.", "values": {"refractive_index_at_long_wavelengths": 2.25, "electronic_permittivity": 5.08, "refractive_index_at_589_nm": 2.34, "refractive_index_at_589_nm_by_polarisation": {"along c": 2.28, "along b": 2.31, "perpendicular to the bc plane": 2.42}, "birefringence_at_long_wavelengths": 0.132, "birefringence_at_589_nm": 0.143, "abbe_number": 20, "onset_of_direct_absorption_at_1_per_μm_eV": 3.65, "onset_above_band_gap_eV": 0.54, "onset_of_direct_absorption_at_10_per_μm_eV": 4.08, "direct_absorption_at_589_nm_per_μm": 0, "efficiency_of_an_ideal_solar_cell_0.5_μm_thick_by_direct_absorption_percent": 1.5}, "structure": {"cell": {"a": 11.594, "b": 5.912, "c": 8.445, "beta": 112.44}, "sites": [["Pb", "8f", 0.1727, 0.4909, 0.3303], ["U", "4a", 0, 0, 0], ["O", "4e", 0, 0.0611, 0.25], ["O", "8f", 0.1403, 0.2279, 0.0526], ["O", "8f", 0.1448, 0.2375, 0.5968]], "relaxed_in": "r²SCAN", "starting_structure": "a calculated one from the Alexandria database"}, "ground_state": {"method": "r²SCAN", "program": "dft", "energy_above_hull_meV_per_atom": 17, "magnetic_order": "none"}, "notes_on_the_results": {"notes": ["Every transition is moved up by 1.32 eV, which makes the least direct gap 3.19 eV, as in HSE06. The band gap in HSE06 is 3.11 eV, and without phonons nothing is absorbed between the two.", "The transition across r²SCAN's least direct gap, at a point near k = (0.25, 0.03, 0.33), is weak: its Kane energy 2|p|²/m is 0.02 eV, as a mean over polarisations. No transition at that point up to 3.0 eV higher has a mean Kane energy of 1 eV.", "Direct absorption that is under 1 per μm, but can still matter in a thick piece, begins at the least direct gap of 3.19 eV.", "Some polarisation reaches 1 per μm at 3.22 eV, and at 3.76 eV all of them do, a spread of 0.54 eV. The first polarisation lies nearly perpendicular to the bc plane and the last nearly perpendicular to the bc plane, 13° apart. In between, the strongest absorption falls back to 1.2 per μm, at 3.64 eV.", "Up to 10 eV, the mean ε₂, smoothed by 0.1 eV, has peaks of 3.9 at 5.0 eV and 8.2 at 7.7 eV.", "Sunlight (AM1.5G) offers 1.3 mA/cm² above the band gap of 3.11 eV, of which a film 500 nm thick on a mirror, with no reflection at its front, absorbs 0.6 by direct transitions. With only the radiative loss of a perfect absorber with that gap, a film's efficiency would be 1.5%.", "Spin–orbit coupling, which is left out, narrows the least direct gap by 0.24 eV, and may move the onsets by as much.", "The remaining notes are on the crystal's structure and ground state.", "The crystal's relaxation moved far from the starting structure.", "Started from a learned potential's guess instead, DFT relaxes the crystal into another form, with space group C2/c and 17.11 Å³ per atom, which is 5 meV per atom lower."]}, "run_times": {"this_property": ["HSE06 single point with band energies (16 atoms, 45 k-points, bands at 8 k-points): 1.7 min on 16 vCPUs (AMD EPYC).", "r²SCAN single point with independent-particle optics (16 atoms, 72 k-points, 36-point k-mesh for the optics, 151 bands, k·p interpolation between the k-points): 89 s on 4 vCPUs (Intel Xeon).", "r²SCAN single point with independent-particle optics (16 atoms, 72 k-points, 1 k-point for the optics, 49 empty bands): 39 s on 4 vCPUs (Intel Xeon).", "Together these used 36 vCPU-minutes."]}}